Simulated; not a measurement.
{"formula": "BeSe", "space_group": "F-43m", "property": "point defect", "of": {"defect": "As on Se's site"}, "method": {"name": "r²SCAN supercell at one k-point, searched from several starting structures in PBEsol, corrected for its size, and set against HSE06's band edges", "program": "VASP 6.6.1, with our DFT code for the band edges and the permittivity, and pydefect 0.10.1 for the correction", "known_error": "Twenty-four acceptors' levels were 0.26 eV from measured ones on average, and mostly too deep, and localised holes were up to 0.8 eV too deep; formation energies were 0.5 eV off for Schottky and Frenkel pairs, nearly all in halides, and a like calculation of neutral oxygen vacancies was 0.8 eV off."}, "notes": ["The remaining notes are on the crystal's structure and ground state.", "The gap in r²SCAN is typically 20 to 30% too narrow, by our tests."], "caution": "Some of these results are doubtful; see the notes after them.", "values": {"host_band_gap_eV": 3.49, "stable_charges": [0, -1], "further_charges_may_be_stable": true, "transition_levels": [{"charges": "0/-1", "above_valence_band_eV": 1.29, "below_conduction_band_eV": 2.2, "kind": "hole localised at the defect"}], "formation_energy_with_fermi_level_at_valence_band_top_eV": {"0": 0.95, "-1": 2.23}, "formation_energy_with_fermi_level_in_mid_gap_eV": 0.49, "growth_for_these_energies": {"favours_the_defect": "most", "chemical_potentials_from_elements_at_0_K_eV": {"As": -0.31, "Se": -1.78}, "in_equilibrium_with": ["solid Be₃As₂ from our own calculations", "solid BeAs₂ (structure by analogy)"]}, "unpaired_electrons": {"0": 1, "-1": 0}}, "structure": {"cell": {"a": 5.162}, "sites": [["Be", "4a", 0, 0, 0], ["Se", "4c", 0.25, 0.25, 0.25]], "relaxed_in": "r²SCAN", "starting_structure": "a calculated one from the Materials Project"}, "ground_state": {"method": "r²SCAN", "program": "our DFT code", "energy_above_hull_meV_per_atom": 0, "magnetic_order": "none"}, "notes_on_the_results": {"notes": ["Charges from +3 to −1 were calculated, in a supercell of 54 atoms whose images lie 11.0 Å apart. There, at one mean-value k-point, away from Γ, VASP relaxed 13 defect structures with PBEsol, and then, with r²SCAN, the best at each charge that the defect held. A relaxation stops, often at its first step in the second functional, once it is predicted to gain under 4 meV more in the first or 8 meV in the second, and that gain is counted. One that runs out of steps may have up to 50 meV left. The size correction (after Kumagai and Oba) uses a static permittivity of 7.5.", "Aligned by the mean electrostatic potential, HSE06's valence-band top lies 0.33 eV below r²SCAN's, and its conduction-band bottom 0.04 eV above r²SCAN's, whose gap is 3.12 eV with the supercell's settings. Unless it is said below, a deep level stays put while those edges move, so its depth changes by that edge's shift.", "At the level (0/−1) the hole is localised on a single As (one with 4 Be neighbours). Its energy is taken from the orbital that it empties, in the distorted cell with that orbital filled, since r²SCAN would spread it out, and moves with the valence-band top from r²SCAN to HSE06. In our tests holes that spread this far over their neighbours came out 0.2 to 0.3 eV too deep in a cell of the usual size. It isn't known whether the defect can turn positive, since no starting structure put a second hole into the first one's distortion.", "At a charge of −1, it has 4 Be at 2.17 Å, where Se had 4 Be at 2.24 Å. At a charge of 0 the defect has the localised hole. 40% of its orbital is on one As, with 20% in all on two Se and 17% in all on two Be nearby. The As's 4 bonds to Be, of 2.17 Å, lengthen by between 0.01 and 0.17 Å.", "The following capture's numbers are only for information, and aren't settled, since the carrier is loosely trapped, and in GaN such a one's emission came out 0.8 eV too low. At a charge of 0 the defect can capture an electron from the conduction-band bottom, which frees 2.20 eV. The atoms then move, by 1.6 amu^½ Å in mass-weighted distance, and give 0.47 eV to phonons, so the emission peaks at 1.73 eV. Of that relaxation, 0.10 eV is the correction for the cell's size, mostly for the ions' polarisation beyond it. The motion and its forces are only those within the cell. By the forces that set off that motion, the phonons' mean energy is 61 meV, and so the Huang–Rhys factor is 7.7. That makes the band 0.40 eV wide at half its height in the cold, and 0.44 eV at 300 K. The two states' parabolas cross 1.6 eV up, which is the classical barrier to capture without light. Any error in HSE06's gap passes into these energies.", "These further numbers aren't settled. A state at a charge of +1 isn't counted, since this method can't put a further, loosely held hole on the same footing as the trapped first one. If it is counted, then by r²SCAN's own states, at +3, +2, +1, 0 and −1, without the trapped one, (+1/0) lies 0.17 eV above the valence-band top.", "With the Fermi level less than 1.26 eV below the conduction-band bottom its energy is below zero, so it would form until it had pushed the Fermi level back.", "Only the nearest neighbours are listed, so longer bonds may be left out. HSE06 often makes so wide a gap too narrow, by a few tenths of an eV or, in the widest, by over 2 eV, so levels may lie further from one edge or both than is given, and one just inside the true gap may be missed. The edges' error also passes into the formation energies of charged states, and of those with a shallow or localised carrier."]}, "run_times": {"this_property": ["Our DFT code, r²SCAN single point (2 atoms, 7×7×7 k-mesh): 6 s on 4 vCPUs (Intel Xeon).", "Our DFT code, HSE06 single point with band energies (2 atoms, 5×5×5 k-mesh, bands at 2 k-points): 7 s on 16 vCPUs (Intel Xeon).", "Our DFT code, r²SCAN single point with band energies (2 atoms, 8×8×8 k-mesh, bands at 4 k-points): 5 s on 4 vCPUs (Intel Xeon).", "Our DFT code, r²SCAN DFPT Γ-point phonons, permittivity and Born charges with their ground state (2 atoms, 7×7×7 k-mesh, 7×7×7 k-mesh for the density and further k-points of its own for the field's response): 4 s on 4 vCPUs (AMD EPYC).", "pydefect, finite-size charge corrections, 21 runs: 1 to 3 s each on 4 vCPUs (AMD EPYC), summing to 44 s.", "Its runs, timed or not, include those on the perfect crystal, and any on an element, but not those behind its hull of competing phases."]}}